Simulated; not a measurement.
{"formula": "C6H10N18O2", "space_group": "P-1", "property": "electric field gradients and quadrupole couplings", "method": {"name": "r²SCAN+rVV10", "program": "dft", "known_error": "In our tests on 74 crystals, 83 quadrupole couplings of various elements lay typically 10% from the measured ones, and within 25% four times in five, though small ones can be far off."}, "notes": ["The gradients are for atoms at rest. Vzz is the tensor's principal value of largest size. A coupling is the size of eQVzz/h, for the isotope's tabulated quadrupole moment Q (Stone, IAEA, INDC(NDS)-0833, 2021). A site's number counts its element's sites in the structure's order.", "Our tests had no ²H, and no ¹⁴N in a molecule. Where water or a CH₃, NH₃ or NH₄ group turns, a measured coupling is an average, and can be far smaller.", "The remaining notes are on the crystal's structure and ground state.", "In a crystal of molecules, the gap in r²SCAN+rVV10 was typically 35 to 45% narrower than by G₀W₀ in our tests."], "caution": "Some of these results are doubtful; see the notes after them.", "structure": {"cell": {"a": 6.33, "b": 7.935, "c": 8.364, "alpha": 65.94, "beta": 66.36, "gamma": 74.83}, "sites": [["C", "2i", 0.0131, 0.0973, 0.4581], ["C", "2i", 0.0695, 0.6014, 0.6625], ["C", "2i", 0.4243, 0.9618, 0.9827], ["H", "2i", 0.0876, 0.3286, 0.8039], ["H", "2i", 0.263, 0.4485, 0.2995], ["H", "2i", 0.3464, 0.4247, 0.7199], ["H", "2i", 0.3924, 0.8526, 0.6213], ["H", "2i", 0.4786, 0.8187, 0.4189], ["O", "2i", 0.3648, 0.672, 0.2406], ["N", "2i", 0.1505, 0.3549, 0.3363], ["N", "2i", 0.1603, 0.7642, 0.5856], ["N", "2i", 0.1822, 0.4366, 0.7187], ["N", "2i", 0.2034, 0.1674, 0.4115], ["N", "2i", 0.2056, 0.7743, 0.0087], ["N", "2i", 0.2095, 0.9222, 0.8611], ["N", "2i", 0.3387, 0.7957, 0.0884], ["N", "2i", 0.3427, 0.0392, 0.8409], ["N", "2i", 0.3903, 0.7671, 0.5587]], "relaxed_in": "r²SCAN+rVV10", "starting_structure": "a measured one from the Crystallography Open Database"}, "values": {"sites": {"C1": {"Vzz_1e21_V_per_m2": -1.44, "asymmetry": 0.74}, "C2": {"Vzz_1e21_V_per_m2": 1.38, "asymmetry": 0.84}, "C3": {"Vzz_1e21_V_per_m2": 1.52, "asymmetry": 0.35}, "H1": {"Vzz_1e21_V_per_m2": 3.32, "asymmetry": 0.17, "isotope": "2H", "quadrupole_coupling_size_MHz": 0.23, "highest_NQR_line_MHz": 0.182}, "H2": {"Vzz_1e21_V_per_m2": 2.65, "asymmetry": 0.19, "isotope": "2H", "quadrupole_coupling_size_MHz": 0.183, "highest_NQR_line_MHz": 0.146}, "H3": {"Vzz_1e21_V_per_m2": 3.08, "asymmetry": 0.15, "isotope": "2H", "quadrupole_coupling_size_MHz": 0.213, "highest_NQR_line_MHz": 0.167}, "H4": {"Vzz_1e21_V_per_m2": 3.39, "asymmetry": 0.16, "isotope": "2H", "quadrupole_coupling_size_MHz": 0.235, "highest_NQR_line_MHz": 0.185}, "H5": {"Vzz_1e21_V_per_m2": 2.96, "asymmetry": 0.2, "isotope": "2H", "quadrupole_coupling_size_MHz": 0.205, "highest_NQR_line_MHz": 0.164}, "O": {"Vzz_1e21_V_per_m2": 26.5, "asymmetry": 0.21, "isotope": "17O", "quadrupole_coupling_size_MHz": 16.4, "highest_NQR_line_MHz": 4.87}, "N1": {"Vzz_1e21_V_per_m2": -7.81, "asymmetry": 0.8, "Vzz_axis": "at 88° to the line to its nearest atom, an H", "isotope": "14N", "quadrupole_coupling_size_MHz": 3.86, "highest_NQR_line_MHz": 3.66}, "N2": {"Vzz_1e21_V_per_m2": -9.1, "asymmetry": 0.29, "Vzz_axis": "at 89° to its shortest bond (to C)", "isotope": "14N", "quadrupole_coupling_size_MHz": 4.5, "highest_NQR_line_MHz": 3.7}, "N3": {"Vzz_1e21_V_per_m2": -7.4, "asymmetry": 0.53, "Vzz_axis": "at 83° to the line to its nearest atom, an H", "isotope": "14N", "quadrupole_coupling_size_MHz": 3.66, "highest_NQR_line_MHz": 3.23}, "N4": {"Vzz_1e21_V_per_m2": -8.64, "asymmetry": 0.88, "Vzz_axis": "at 36° to its shortest bond (to C)", "isotope": "14N", "quadrupole_coupling_size_MHz": 4.27, "highest_NQR_line_MHz": 4.15}, "N5": {"Vzz_1e21_V_per_m2": 7.93, "asymmetry": 0.85, "Vzz_axis": "at 45° to its shortest bond (to N)", "isotope": "14N", "quadrupole_coupling_size_MHz": 3.92, "highest_NQR_line_MHz": 3.77}, "N6": {"Vzz_1e21_V_per_m2": -8.49, "asymmetry": 0.61, "Vzz_axis": "at 55° to its shortest bond (to N)", "isotope": "14N", "quadrupole_coupling_size_MHz": 4.19, "highest_NQR_line_MHz": 3.79}, "N7": {"Vzz_1e21_V_per_m2": -5.22, "asymmetry": 0.54, "Vzz_axis": "at 90° to its shortest bond (to O)", "isotope": "14N", "quadrupole_coupling_size_MHz": 2.58, "highest_NQR_line_MHz": 2.28}, "N8": {"Vzz_1e21_V_per_m2": -8.3, "asymmetry": 0.5, "Vzz_axis": "at 63° to its shortest bond (to N)", "isotope": "14N", "quadrupole_coupling_size_MHz": 4.1, "highest_NQR_line_MHz": 3.59}, "N9": {"Vzz_1e21_V_per_m2": -12.3, "asymmetry": 1.0, "isotope": "14N", "quadrupole_coupling_size_MHz": 6.07, "highest_NQR_line_MHz": 6.07}}}, "ground_state": {"method": "r²SCAN+rVV10", "program": "dft", "energy_above_hull_meV_per_atom": 364, "magnetic_order": "none"}, "notes_on_the_results": {"notes": ["By Löwdin's projections, N2's p orbital along the axis of Vzz holds 1.52 electrons, and the two across it 1.14 each on average; N4's p orbital along the axis of Vzz holds 1.52 electrons, and the two across it 1.11 each on average; N9's p orbital along the axis of Vzz holds 1.79 electrons, and the two across it 1.16 each on average. These counts move charge from anions to cations, so they compare only between sites with like neighbours, and to about 0.03 electron. In our tests such counts followed large changes of a gradient, but not always those of about 10%.", "Where the asymmetry is near 1, Vzz's sign and axis say little."]}, "run_times": {"this_property": ["r²SCAN+rVV10 single point with electric field gradients (36 atoms, 120 k-points): 16 s on 16 vCPUs (AMD EPYC).", "r²SCAN+rVV10 single point (36 atoms, 120 k-points): 27 s on 16 vCPUs (AMD EPYC).", "Together these used 11 vCPU-minutes."]}}